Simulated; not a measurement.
{"formula": "InAsSe3", "space_group": "Cmc2_1", "property": "point defect", "of": {"defect": "Se on In's site"}, "method": {"name": "HSE06 supercell at one k-point, with the atoms held where r²SCAN+rVV10 left them after a search in PBEsol, and corrected for its size", "program": "VASP 6.6.1, with our DFT code for the band gap and the permittivities, and pydefect 0.10.1 for the correction"}, "notes": ["Charges from +3 to −1 were calculated, in a supercell of 50 atoms whose images lie 10.1 Å apart. There, at one mean-value k-point, away from Γ, VASP relaxed 18 defect structures with PBEsol, and then, with r²SCAN+rVV10, the best at each charge that the defect held. A relaxation stops, often at its first step in the second functional, once it is predicted to gain under 4 meV more in the first or 8 meV in the second, and that gain is counted. One that runs out of steps may have up to 50 meV left. The size correction (after Kumagai and Oba) uses a static permittivity of 11 to 65 by axis.", "Only the nearest neighbours are listed, so longer bonds may be left out."], "caution": "The crystal's structure or ground state is in some doubt; see the notes after the results.", "structure": {"cell": {"a": 3.855, "b": 19.414, "c": 6.598}, "sites": [["In", "4a", 0, 0.162, 0], ["As", "4a", 0, 0.3522, 0.0001], ["Se", "4a", 0, 0.0791, 0.3424], ["Se", "4a", 0, 0.2502, 0.6535], ["Se", "4a", 0, 0.4164, 0.3236]], "relaxed_in": "r²SCAN+rVV10", "starting_structure": "a calculated one from the Alexandria database"}, "values": {"host_band_gap_eV": 1.22, "stable_charges": [1, -1], "further_charges_may_be_stable": true, "transition_levels": [{"charges": "+1/-1", "above_valence_band_eV": 0.64, "below_conduction_band_eV": 0.58}]}, "ground_state": {"method": "r²SCAN+rVV10", "program": "our DFT code", "energy_above_hull_meV_per_atom": 4, "magnetic_order": "none"}, "notes_on_the_results": {"notes": ["VASP then ran HSE06 on three of the defect's structures and on the perfect cell, with the atoms held. Those are the states that were stable in r²SCAN or might become so, and the hybrid hasn't tested any other charge. The valence-band top is the perfect cell's highest level, moved by r²SCAN's step from its k-point to the true top, and the gap of 1.2 eV is HSE06's by our DFT code.", "As the Fermi level rises through the gap, the defect's charge goes from +1 to −1. (+1/−1) lies 0.64 eV above the valence-band top and 0.58 eV below the conduction-band bottom. It takes more than one electron at once, but there the charge 0 lies 0.03 eV higher, so near that a negative U isn't shown.", "Counting from the valence-band top, the study from r²SCAN+rVV10's energies, in the same gap, has (+1/−1) at 0.67 eV.", "At a charge of +1, it has 6 Se at 2.63 to 2.84 Å, where In had 6 Se at 2.72 to 2.86 Å. At a charge of −1, it has 3 Se at 2.42 to 2.94 Å, where In had 6 Se at 2.72 to 2.86 Å (of which 3 Se are now 3.01 to 3.46 Å away), and lies 0.4 Å off the site, and one Se atom has moved 0.7 Å away from the defect's site.", "The remaining notes are on the crystal's structure and ground state.", "The crystal's relaxation moved far from the starting structure.", "At its size, the gap in r²SCAN+rVV10 is typically 20 to 40% too narrow, by our tests, and can be under half the real one."], "on_the_method": {"known_error": "This sort of defect wasn't checked systematically, but donors' levels deeper than 0.1 eV were 0.3 eV from measured ones on average, and anion vacancies' 0.5 eV."}}, "run_times": {"this_property": ["Our DFT code, r²SCAN single point, 2 runs (10 atoms): 11 s (36 k-points) and 25 s (144 k-points) on 4 vCPUs (AMD EPYC).", "Our DFT code, r²SCAN single point with band energies, 3 runs (10 atoms, 36 k-points): from 12 s (bands at 35 k-points) to 18 s (bands at 66 k-points) on 4 vCPUs (AMD EPYC), summing to 42 s.", "Our DFT code, HSE06 single point with band energies (10 atoms, 80 k-points, bands at 6 k-points): 5.1 min on 16 vCPUs (Intel Xeon).", "Our DFT code, r²SCAN single point with band energies (10 atoms, 135 k-points, bands at 4 k-points): 14 s on 4 vCPUs (Intel Xeon).", "Our DFT code, r²SCAN DFPT Γ-point phonons, permittivity and Born charges with their ground state (10 atoms, 135 k-points, 600-point k-mesh for the density and further k-points of its own for the field's response): 2.2 min on 16 vCPUs (Intel Xeon).", "pydefect, finite-size charge corrections, 19 runs: 2 to 3 s each on 4 vCPUs, summing to 45 s.", "Its runs, timed or not, include those on the perfect crystal, and the semilocal search for the defect's structures."]}}